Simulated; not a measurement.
{"formula": "CrMn3N", "space_group": "Pmn2_1", "property": "relaxed structure and formation energy", "method": {"name": "r²SCAN", "program": "dft", "known_error": "On magnetic metals in our tests, it missed measured formation enthalpies by 0.08 eV per atom and volumes by 2% on average. Its competing phases and elements may have used any of our builds. Put on one zero, their energies agreed within 0.13 meV per atom in nine of ten, but about one magnetic run in fifty ended in another state."}, "notes": ["A learned potential took the relaxation's first steps, and DFT finished it. No distortion of lower symmetry was looked for, except any that an order of spins or orbitals brings, so the crystal may be unstable against one.", "The hull is built from a list of measured and predicted phases of these elements, in the same method. Most of those were relaxed by a learned potential and then loosely by DFT, which in a few left the potential's cell as it was.", "In our tests the cohesive energies of 22 transition metals missed by 0.4 eV per atom on average, and a compound carries its elements' errors in proportion.", "The states at the Fermi level are averaged over about 0.1 eV.", "A label such as Mn1 counts that element's sites, in the structure's order.", "Our list of phases has no other structure of this formula, so none was compared.", "A non-collinear magnetic order, of which none was calculated, may be lower.", "r²SCAN can give a metal moments that are too large, or that the real one lacks, and can choose the wrong order.", "r²SCAN's large moments on Mn made several metals' volumes over 5% too large in our tests."], "caution": "Some of these results are doubtful; see the notes after them.", "structure": {"cell": {"a": 5.724, "b": 4.784, "c": 4.531}, "sites": [["Cr", "2a", 0, 0.1777, 0], ["Mn", "2a", 0, 0.8242, 0.4797], ["Mn", "4b", 0.2504, 0.6905, 0.9772], ["N", "2a", 0, 0.496, 0.7304]], "relaxed_in": "r²SCAN", "before_relaxation": {"source": "a calculated one from the Alexandria database", "space_group": "Pmn2_1", "cell": {"a": 5.22, "b": 4.615, "c": 4.216}, "sites": [["Cr", "2a", 0, 0.149, 0], ["Mn", "2a", 0, 0.8483, 0.4939], ["Mn", "4b", 0.2493, 0.6882, 0.9891], ["N", "2a", 0, 0.4987, 0.7407]]}}, "values": {"formation_energy_eV_per_atom": -0.253, "energy_above_hull_meV_per_atom": 92, "cohesive_energy_eV_per_atom": 3.85, "band_gap_eV": 0.0, "states_at_fermi_level_per_eV_per_atom": 0.55, "unenhanced_sommerfeld_coefficient_mJ_per_K2_per_mol_of_atoms": 1.3, "density_g_per_cm3": 6.18, "volume_Å3_per_atom": 12.41, "magnetic_order": "ferrimagnetic", "kind_of_order_is_decided_in_this_method": false, "net_moment_μB_per_formula_unit": 0.27, "dimensions_of_bonding": 3, "is_polar": true, "nearest_neighbours_Å": {"Mn–N": 1.94, "Cr–N": 1.95}, "neighbours": {"Cr": "1 N at 1.95 Å and 12 Mn at 2.67 to 2.90 Å", "Mn1": "1 N at 1.94 Å, 8 Mn at 2.73 to 2.85 Å and 4 Cr (1 at 2.75, 2 at 2.86 and 1 at 2.90 Å)", "Mn2": "2 N at 2.04 Å (127° apart), 4 Cr (1 at 2.67, 1 at 2.74 and 2 at 2.84 Å) and 8 Mn at 2.73 to 2.91 Å", "N": "5 Mn (1 at 1.94 and 4 at 2.04 Å) and 1 Cr at 1.95 Å [NMn₅Cr octahedron]"}, "lowest_mixture_of_other_formulas": [{"formula": "Mn", "share_of_atoms": 0.6}, {"formula": "CrN", "space_group": "Fm-3m", "share_of_atoms": 0.4, "formation_energy_eV_per_atom": -0.862, "structure_is_from": "the Materials Project"}], "energy_above_that_mixture_meV_per_atom": 92}, "notes_on_the_results": {"notes": ["Another order lies about as low in the rougher runs, and the net moment is small, so the kind of order isn't decided.", "The formation energy is relative to antiferromagnetic bcc Cr, antiferromagnetic δ-Mn (lower in r²SCAN than its usual form) and N₂ molecules.", "Against the structure on which the magnetic orders were first compared, the lowest one's relaxation shifts atoms by up to 0.09 Å."]}, "run_times": {"relaxation_and_ground_state": ["The learned potential PET-OMat, first guess at the structure, which DFT may not use (10 atoms): 11 s on 4 vCPUs (AMD EPYC).", "r²SCAN single point, 2 runs (10 atoms, spin-polarised): 4.1 min (96 k-points) and 9.1 min (300 k-points, light settings) on 4 vCPUs (AMD EPYC).", "r²SCAN relaxation, 7 runs (spin-polarised): from 16 s (10 atoms, 300 k-points, 2 steps) to 81 s (10 atoms, 300 k-points, 9 steps) on 16 vCPUs (AMD EPYC), summing to 4.3 min.", "r²SCAN single point, 57 runs (spin-polarised): from 11 s (10 atoms, 240 k-points, light settings) to 26 s (10 atoms, 672 k-points) on 16 vCPUs (AMD EPYC), summing to 14 min.", "r²SCAN single point, 6 runs (10 atoms, spin-polarised, light settings): from 25 s (240 k-points) to 33 s (300 k-points) on 4 vCPUs (AMD EPYC), summing to 2.8 min.", "r²SCAN single point with band energies (10 atoms, 756 k-points, bands at 280 k-points, spin-polarised): 37 s on 16 vCPUs (AMD EPYC).", "Together these used 6.2 vCPU-hours."]}}